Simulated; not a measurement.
{"formula": "Y3Mg2Sb3O14", "space_group": "R-3m", "property": "large polarons", "method": {"name": "r²SCAN, by Fröhlich's model and Feynman's solution of it, from the band masses, the Born charges and the vibrations at Γ", "program": "dft", "known_error": "In our tests on six simple semiconductors and halides, the electrons' coupling lay within 20% of the value that follows from measurements in five (listed by Devreese, arXiv:cond-mat/0004497) and was half of it in CuCl (whose measured phonon we took from memory), and holes, edges of d or f bands and compounds of Pb, Bi or Po weren't tested."}, "notes": ["Spin–orbit coupling is left out. Where an edge is made of the levels of Sb, other than s levels, it can change that carrier's mass severalfold, and the other values change with the mass.", "Masses are in electron masses, at the polar phonons' energy from each band edge, and α is the Fröhlich coupling. The model leaves out short-range forces, which can trap a carrier whatever its α.", "Here k is in the reciprocal vectors of the cell that is given.", "The remaining notes are on the crystal's structure and ground state.", "The gap in r²SCAN is typically 20 to 30% too narrow, by our tests."], "caution": "Some of these results are doubtful; see the notes after them.", "values": {"electron_frohlich_coupling": null, "electron_polaron_binding_meV": null, "electron_polaron_mass_m_e": null, "hole_frohlich_coupling": null, "hole_polaron_binding_meV": null, "hole_polaron_mass_m_e": null, "mean_longitudinal_polar_phonon_meV": null}, "structure": {"cell": {"a": 7.315, "c": 17.252}, "sites": [["Y", "9d", 0.5, 0, 0.5], ["Mg", "3a", 0, 0, 0], ["Mg", "3b", 0, 0, 0.5], ["Sb", "9e", 0.5, 0, 0], ["O", "6c", 0, 0, 0.1168], ["O", "18h", 0.136, 0.864, 0.6891], ["O", "18h", 0.146, 0.854, 0.4444]], "relaxed_in": "r²SCAN", "starting_structure": "a guess, made by putting other elements into another crystal's structure, and relaxing or resizing it with learned potentials"}, "ground_state": {"method": "r²SCAN", "program": "dft", "energy_above_hull_meV_per_atom": 0, "magnetic_order": "none"}, "notes_on_the_results": {"notes": ["A vibration at Γ is imaginary, at 108i cm⁻¹, so the crystal would distort. That vibration's kinetic energy is 77% Mg and 14% O.", "ε∞ is 3.77. What follows is for the undistorted crystal, and leaves out any vibration that stays imaginary with the long wave's own field. By the others, 1/ε∞ − 1/ε₀, as a mean over directions, is 0.201. The longitudinal polar modes that screen most lie between 36 and 98 meV. Of all this, only ε∞ counts as a value.", "Electrons, at Γ: the conductivity mass is 0.42, and α uses ⟨√m⟩² = 0.42. Summed over the polar modes, α is 1.92, and with a mean phonon of 66 meV the length √(ħ/2mω) is 11.8 Å. The polaron is bound by 129 meV, and its mass is 0.60. None of these numbers for the electrons counts as a value, since the crystal would distort.", "Holes, at the zone-boundary point k = (0, 0, 1.5): the conductivity mass is 2.5, and α uses ⟨√m⟩² = 3.0, over 2 bands. Summed over the polar modes, α is 5.13, and with a mean phonon of 66 meV the length √(ħ/2mω) is 4.4 Å. The polaron is bound by 366 meV, and its mass is 58. With the band's anisotropy, the coupling is taken to add to the polaron's mass as α = 7.60 would in a round band. The bands' mixing, which is left out, would make the polaron heavier. By direction and band, the masses run from about 0.56 to 12 or more, so one mass stands for them only roughly. The polaron's mass is unsure, since at so strong a coupling it rises steeply with any error in α, and the carrier may trap itself. None of these numbers for the holes counts as a value, since the crystal would distort, and since in r²SCAN another valley at Γ, or a flat stretch of the band, lies within 0.05 eV of their edge, and the model leaves that out."]}, "run_times": {"this_property": ["r²SCAN DFPT Γ-point phonons, permittivity and Born charges with their ground state (22 atoms, 50 k-points, further k-points of its own for the field's response): 43 s on 16 vCPUs (Intel Xeon).", "r²SCAN single point with band energies, 2 runs (22 atoms, 50 k-points, bands at 56 k-points): 7 to 9 s each on 16 vCPUs (Intel Xeon).", "r²SCAN single point with band energies, 2 runs (22 atoms, 50 k-points, bands at 3 k-points): 5 to 6 s each on 4 vCPUs (AMD EPYC).", "Together these used 16 vCPU-minutes."]}}